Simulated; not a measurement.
{"formula": "AgCuNpCl6", "space_group": "P-31c", "property": "Bader charges", "method": {"name": "r²SCAN+U+rVV10 (U = 3 eV on Cu), with Bader's analysis of the density", "program": "our DFT code", "known_error": "In our tests on over 100 crystals, our DFT code's and VASP's mean charges of an element differed by 0.01 e in the median, and by about 0.3 e at most, in perchlorates, where our DFT code's match a calculation with all the electrons."}, "notes": ["A Bader charge is not an oxidation state: in a salt it's usually smaller, and in an alloy it also counts how the atoms share the space.", "Our own script averages the atoms' charges, and gives any maximum of the density on a bond between two like atoms of a non-metal or metalloid to those atoms.", "The values leave out spin–orbit coupling.", "The remaining notes are on the crystal's structure and ground state.", "A partly filled 5f shell has several states in r²SCAN, and a calculation can end in one that is up to 0.1 eV per atom above the lowest, with another gap and another ranking of the magnetic orders.", "The ground state's moments on neptunium are the spins alone, without the orbital moments that spin–orbit coupling brings. The real moments on neptunium, and their order, may be quite different, or they may vanish.", "r²SCAN puts the filled 5f levels of neptunium too high and the empty ones too low, so the real gap may be much wider than r²SCAN's, as it was by 1.5 to 2 eV in our tests of three dioxides.", "r²SCAN+U+rVV10 can choose the wrong magnetic order, or give one to a crystal that really has none."], "caution": "The crystal's structure or ground state is in some doubt; see the notes after the results.", "values": {"mean_charges_e": {"Ag": 0.68, "Cu": 0.7, "Np": 2.3, "Cl": -0.61}, "mean_basin_volumes_Å3": {"Ag": 18.9, "Cu": 12.3, "Np": 18.3, "Cl": 27.9}}, "structure": {"cell": {"a": 6.412, "c": 12.179}, "sites": [["Ag", "2b", 0, 0, 0], ["Cu", "2c", "1/3", "2/3", 0.25], ["Np", "2d", "2/3", "1/3", 0.25], ["Cl", "12i", 0.0102, 0.3504, 0.1274]], "relaxed_in": "r²SCAN+U+rVV10 (U = 3 eV on Cu)", "starting_structure": "a calculated one from the Alexandria database"}, "ground_state": {"method": "r²SCAN+U+rVV10", "program": "our DFT code", "energy_above_hull_meV_per_atom": 16, "magnetic_order": "ferromagnetic", "kind_of_order_is_decided_in_this_method": false}, "notes_on_the_results": {"notes": ["The remaining notes are on the crystal's structure and ground state.", "The magnetic order is undecided, since the lowest states are too close to rank with confidence."]}, "run_times": {"this_property": ["Our DFT code, r²SCAN+U+rVV10 single point with Bader charges (18 atoms, 108 k-points, spin-polarised): 39 s on 16 vCPUs (Intel Xeon)."]}}